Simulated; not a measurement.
{"title": "A matched pair for the selective deposition of Ru: Ru(dmpd)₂, with Hacac as the inhibitor, on Ru(0001) and on Si₃N₄", "precursor": "Ru(dmpd)₂ [bis(2,4-dimethylpentadienyl)ruthenium]", "inhibitor": "Hacac [acetylacetone (enol)]", "co-reactant": "H₂ [hydrogen]", "series": ["Selective deposition: each precursor, after Hacac [acetylacetone (enol)], on two surfaces. The first is bare Ru(0001), and the second is amorphous Si₃N₄ with 4.3 NH₂ and 4.3 NH per nm²", "Selective deposition: Ru(dmpd)₂ [bis(2,4-dimethylpentadienyl)ruthenium], after each inhibitor, on two surfaces. The first is bare Ru(0001), and the second is amorphous Si₃N₄ with 4.3 NH₂ and 4.3 NH per nm²"], "method": "Plane-wave PAW DFT, on periodic slabs. Learned potentials quenched any glass and proposed the poses and paths, and r²SCAN+rVV10 refined the lowest, so it gives the structures, bond lengths and charges. The other functionals' energies are single points on those structures, with hybrids only where the slab has a gap. A lower pose or path may exist, and only a few sorts of first reaction were searched. On a layer those were up to three sorts at what is left of the surface, and one attack on the inhibitor.", "known_errors": "Such calculations failed our test of whether they predict a measured selectivity. A kinetic rule, which we fixed beforehand, turned their energies into a call of growth on one surface, on the other, or with no selectivity. It was right for 22 of 50 published cases (44%), where always saying “no selectivity” is right for 25. Of the 25 selective cases it got 6 and had 3 backwards, and it called 9 of the other 25 selective. Where all the functionals agreed it was right for 19 of 38. On 24 further cases it got 11, as does that same guess. This tests the slabs, the energies and that rule together, and says nothing of any one energy's accuracy. The simpler comparisons of rates that are given here weren't tested themselves, and neither they nor the methods' agreement should be read as a forecast of whether or where a film grows. Each surface is one small, ideal patch, which is taken to stay as it is. A rate is that of the most reactive site that was found, however scarce, so a face with few such sites can seem as reactive as one with many. Steps, grain boundaries, dirt, later reactions, the precursor's decomposition in the gas and the growth of nuclei are left out, so a ratio of first steps' rates isn't a film's selectivity. This method's transition states missed our check against measurements: r²SCAN+rVV10 put 18 of 19, mostly of small molecules on silicon and metals, lower against the gas than experiments do, and was off by 0.38 eV on average (76% of their mean size, or 3.7 decades in a rate at 250 °C), and rev-vdW-DF2 by 0.30 eV (59%). A second check judged r²SCAN+rVV10's mean errors by pass marks that we fixed beforehand. Its measurements are mostly of small molecules, and its desorptions mostly of weakly bound ones, near 200 K. The 55 free-energy barriers to desorption from metals were 22% off, mostly too high, which passes, but is no better than guessing one value for all (rev-vdW-DF2 was 30% off, mostly too low, and misses). Without Au and Ag r²SCAN+rVV10's error is 32%, which would miss. The 31 on bare oxides and graphite were 18% off, which passes (rev-vdW-DF2 was 29% off, and misses). The 20 prefactors of desorption were 1.5 decades off, mostly too high, which only just passes, but is no better than guessing one value for all. The 16 free-energy barriers to a first reaction on metals were 26% off, mostly too low, which misses (rev-vdW-DF2 was 26% off, mostly too low, and misses). The 14 free-energy barriers to a layer's decomposition on metals were 51% off, mostly too high, which misses, and is no better than guessing one value for all (rev-vdW-DF2 was 50% off, and misses). The worst was four times too high, in a perfect layer that left its fragments no free site, and 3 more layers gave no value. The 10 chances that a precursor reacts at a collision were 4.2 decades off, too high in 8, which misses, and is no better than guessing one value for all (rev-vdW-DF2 was 4.0 decades off, too high in 8, and misses). About half of those references are our estimates from the dose that saturates a face, whereas the calculation is for its best site. The 12 chances that H₂ or CH₄ reacts at a collision with a metal were 1.6 decades off, too high in 12, which passes (rev-vdW-DF2 was 1.0 decades off, too high in 10, and passes). The 43 full layers' densities were 27% off, which misses. On metals the outcome was right for 42 of 43 molecules that react on heating, and 18 of 27 that leave whole, which misses. Another 5 of its slowest cases hadn't ended. No rate was checked for a precursor of Mo, Ru or Hf, on a native oxide, or for any precursor on a layer. The Si₃N₄ slab isn't in its lowest form. The values here count from the slab as it was prepared, unless they say otherwise.", "definitions": "Energies are electronic ones, in eV, with no zero-point term. A binding energy, a top and a reaction energy count from the surface and the molecule apart, and are negative where they lie lower. A reaction's top is its highest saddle, or what stands in for one, and its products may lie higher still. Its barrier is that top above the whole molecule's bound state, as it's given. No barrier was searched between that state and the gas or a path's start, so the desorption barrier is taken as the binding's size. A reaction's values are those of the site where its path was followed, and its product may lie lower at another. A table of the fastest reaction's rates takes each method's own fastest at each temperature. But on a layer each reaction's way in from the gas was followed too, and gives the top where it's the harder step. A layer's loss counts from the intact layer, with any co-reactant apart. It's that of one of the better-held molecules, so a weaker one may go sooner, and the last ones later. A method that has no value for it is given r²SCAN+rVV10's in the fates. Those and the uptakes are a freshly dosed layer's, before any co-reactant. A star marks what is bound to the surface, and ·H a molecule or ligand that has taken up a hydrogen.", "rates": {"about": "Rates are by transition-state theory, from each named method's energies on r²SCAN+rVV10's structures, with a value for each temperature. The spread is the range of the methods' logarithms. rev-vdW-DF2 and optB88-vdW are close kin, so their agreement shows little. Gases are ideal, with their translation, rigid rotation, symmetry number and spin. Calculated vibrations are r²SCAN+rVV10's harmonic ones, of the whole molecule and of the surface's light atoms that it engages. A small imaginary one counts as real, and any under 50 cm⁻¹ is raised to that. Estimated vibrations come from a rule of ours, which turns a gas's rigid motions into soft vibrations and is fitted to calculated ones, so their prefactors are only typical ones. On 919 calculated states, most of them outside that fit, it misses the free energy's thermal part by 12% on average (about 13-fold in a rate at 280 °C), and by far more with bulky ligands, so it's shifted to match a like calculated state where there is one. For a bulky precursor that is bonded or reacting on an insulator's layer, that shift instead comes from fits of ours to how tightly its structure is held, made on about 4,000 calculated states. With each face left out in turn, they miss those states' thermal part by 5% on average (about threefold in a rate at 250 °C). They're less sure in the most crowded states, and at a top that is no saddle. On a conductor's layer the same fits are used, and are less sure, since they were made on insulators. They're corrected there by half of their mean miss on the clean face, for that precursor or else for others. Every site is taken to cover 0.2 nm², to match the calculated one, to ignore its neighbours and to trap each molecule that strikes it while it's empty. Desorption follows from that by detailed balance. “At once” marks a constant over kT/h, about 10¹³ s⁻¹, where this theory fails and no spread is given. A reaction's rate is how fast an unreacted site is converted for good, if that were its only reaction. A product can fall back until its by-product leaves, or until a further step uses it up, which is assumed to take a second. Only the time that a site spends unreacted is counted, so a rate can exceed that step's. A layer's group that leaves as a molecule counts as lost only once it's in the gas. An H atom that splits off an arriving molecule on a metal is assumed not to return. The rate includes the wait for a molecule, so it can't exceed the collisions, and methods that all reach that limit may still differ on the barrier. Tunnelling, other conformers and a weakly bound molecule's free gliding are left out, so the spread isn't the whole error. These are single steps on an ideal face, and not rates of growth.", "celsius": [150, 250, 350], "pressures_Pa": {"precursor": 10, "inhibitor": 100, "co-reactant": 100}}, "surfaces": {"Ru(0001)": {"is": "bare Ru(0001)", "work_function_eV": {"r²SCAN+rVV10": 5.15}}, "Si₃N₄": {"is": "amorphous Si₃N₄ with 4.3 NH₂ and 4.3 NH per nm²", "note": "This is one patch of 1.2 nm² of one glass, whose sites differ from each other and from other patches'. Its top has tetrahedra that share an edge, which may be unusually reactive.", "slab's_band_edges_from_the_vacuum_eV": {"r²SCAN+rVV10": {"highest_filled": -4.53, "lowest_empty": -0.76}, "HSE06-D3(BJ)": {"highest_filled": -5.15, "lowest_empty": -0.75}}}}, "precursor_on_the_clean_surfaces": {"Ru(0001)": {"cell": "1.01 nm², 64 atoms before the gas, 3×3 k-points and 510 eV", "doubts": ["Some of these results are doubtful; see the notes after them."], "whole_molecule": {"held_by": "3 bonds between its Ru and the face's Ru and 8 bonds between its C and the face's Ru", "shortest_distances_Å": {"its Ru to the face's Ru": 2.62, "its C to the face's Ru": 2.16}, "its_most_stretched_bond": "Ru–C, by 91%", "bader_charge_of_the_bound_molecule_e": -0.93, "binding_energy_eV": {"r²SCAN+rVV10": -3.71, "rev-vdW-DF2": -3.01, "optB88-vdW": -2.71, "spread": "1.00 eV (27%)"}, "vibrations": "calculated", "desorption": {"log10_prefactor_per_second_at_250_C": 19.7, "log10_rate_constant_per_second": {"r²SCAN+rVV10": [-27.1, -18.2, -12.1], "rev-vdW-DF2": [-18.8, -11.4, -6.5], "optB88-vdW": [-15.1, -8.5, -4.0], "spread": [12.0, 9.7, 8.1]}}}, "fastest_reaction_by_r²SCAN+rVV10_at_250_C": {"equation": "Ru(dmpd)₂ → C₁₄H₂₁Ru* + H*, by C–H scission", "doubts": ["Some of these results are doubtful; see the notes after them."], "sort": "scission of one of its C–H bonds", "lengths_at_its_top_Å": {"C–H, parting": 1.42}, "bader_charge_of_the_gas's_atoms_at_its_end_e": -1.31, "barrier_eV": {"r²SCAN+rVV10": 0.06, "rev-vdW-DF2": 0.06, "optB88-vdW": 0.1, "spread": "0.04 eV"}, "top_eV": {"r²SCAN+rVV10": -3.65, "rev-vdW-DF2": -2.96, "optB88-vdW": -2.6, "spread": "1.05 eV (29%)"}, "reaction_energy_eV": {"r²SCAN+rVV10": -4.45, "rev-vdW-DF2": -3.7, "optB88-vdW": -3.37, "spread": "1.08 eV (24%)"}, "vibrations": "calculated", "notes_on_the_results": {"doubts": ["On its path the molecule comes near its periodic image, so the values include that contact.", "Its reaction energy is that of a lower form of the product, to which no way was calculated."]}}, "log10_rate_of_the_fastest_reaction_per_site_per_second": {"r²SCAN+rVV10": [4.2, 4.1, 4.1], "rev-vdW-DF2": [4.2, 4.1, 4.1], "optB88-vdW": [4.2, 4.1, 4.1], "spread": [0.0, 0.0, 0.0]}, "notes_on_the_results": {"doubts": ["The bound molecule comes within 2.5 Å of its periodic image, so its energy includes that contact.", "The bound molecule has a bond far longer than in the gas (Ru–C, by 91%), so it's only loosely called whole. Its binding, and the barriers that count from it, are those of a molecule that has already opened or partly come apart."]}}, "Si₃N₄": {"cell": "1.16 nm², 105 atoms before the gas, 1×1 k-points and 510 eV", "whole_molecule": {"held_by": "no bond or hydrogen bond, going by distances", "shortest_distances_Å": {"its C to the face's H": 2.33}, "bader_charge_of_the_bound_molecule_e": 0.01, "binding_energy_eV": {"r²SCAN+rVV10": -0.9, "rev-vdW-DF2": -0.74, "optB88-vdW": -1.03, "HSE06-D3(BJ)": -1.01, "ωB97M-V": -1.03, "spread": "0.29 eV (32%)"}, "vibrations": "calculated", "desorption": {"log10_prefactor_per_second_at_250_C": 17.7, "log10_rate_constant_per_second": {"r²SCAN+rVV10": [8.4, 10.2, 11.4], "rev-vdW-DF2": [10.2, 11.7, 12.6], "optB88-vdW": [6.8, 8.9, 10.3], "HSE06-D3(BJ)": [7.0, 9.1, 10.4], "ωB97M-V": [6.9, 9.0, 10.3], "spread": [3.4, 2.8, 2.3]}}}, "fastest_reaction_by_r²SCAN+rVV10_at_250_C": {"equation": "N–H* + Ru(dmpd)₂ → N–Ru(dmpd)* + Hdmpd", "doubts": ["Its rate, and any one energy for its whole equation, let the by-product leave as the product takes its settled form, which has more bonds to the face. No barrier to that was searched for, so the rate is an upper limit."], "sort": "exchange of its dmpd with the face's N–H", "lengths_at_its_top_Å": {"N–H, parting": 1.34, "H–C, forming": 1.38, "Ru–N, forming": 2.14}, "barrier_eV": {"r²SCAN+rVV10": 1.18, "rev-vdW-DF2": 1.12, "optB88-vdW": 1.09, "HSE06-D3(BJ)": 1.28, "ωB97M-V": 1.6, "spread": "0.51 eV (43%)"}, "top_eV": {"r²SCAN+rVV10": 0.29, "rev-vdW-DF2": 0.37, "optB88-vdW": 0.06, "HSE06-D3(BJ)": 0.27, "ωB97M-V": 0.58, "spread": "0.52 eV (179%)"}, "reaction_energy_with_the_by_product_in_the_gas_eV": {"r²SCAN+rVV10": 0.68, "rev-vdW-DF2": 0.73, "optB88-vdW": 0.5, "HSE06-D3(BJ)": 0.46, "ωB97M-V": 0.59, "spread": "0.27 eV (40%)"}, "vibrations": "calculated", "log10_prefactor_per_second_at_250_C": 11.7}, "log10_rate_of_the_fastest_reaction_per_site_per_second": {"r²SCAN+rVV10": [-5.3, -4.7, -4.3], "rev-vdW-DF2": [-6.4, -5.6, -5.0], "optB88-vdW": [-2.6, -2.5, -2.4], "HSE06-D3(BJ)": [-5.1, -4.5, -4.1], "ωB97M-V": [-8.8, -7.5, -6.7], "spread": [6.2, 5.0, 4.3]}}}, "inhibitor_on_the_clean_surfaces": {"Ru(0001)": {"cell": "1.01 nm², 64 atoms before the gas, 3×3 k-points and 540 eV", "whole_molecule": {"held_by": "4 bonds between its C and the face's Ru, 2 bonds between its O and the face's Ru and 1 bond between its H and the face's Ru", "shortest_distances_Å": {"its C to the face's Ru": 2.18, "its O to the face's Ru": 2.11, "its H to the face's Ru": 1.83}, "its_most_stretched_bond": "C–H, by 9%", "bader_charge_of_the_bound_molecule_e": -0.6, "binding_energy_eV": {"r²SCAN+rVV10": -2.17, "rev-vdW-DF2": -1.67, "optB88-vdW": -1.52, "spread": "0.65 eV (30%)"}, "vibrations": "calculated", "desorption": {"log10_prefactor_per_second_at_250_C": 20.0, "log10_rate_constant_per_second": {"r²SCAN+rVV10": [-6.1, -1.1, 2.3], "rev-vdW-DF2": [-0.2, 3.7, 6.3], "optB88-vdW": [1.5, 5.1, 7.5], "spread": [7.6, 6.2, 5.2]}}}, "fastest_reaction_by_r²SCAN+rVV10_at_250_C": {"equation": "Hacac → C₅H₇O₂* + H*, by C–H scission", "doubts": ["Some of these results are doubtful; see the notes after them."], "sort": "scission of one of its C–H bonds", "lengths_at_its_top_Å": {"C–H, parting": 1.39}, "bader_charge_of_the_gas's_atoms_at_its_end_e": -1.01, "barrier_eV": {"r²SCAN+rVV10": 0.03, "rev-vdW-DF2": 0.03, "optB88-vdW": 0.06, "spread": "0.03 eV"}, "vibrations": "calculated", "notes_on_the_results": {"doubts": ["Its reaction energy is that of a lower form of the product, to which no way was calculated."]}}, "log10_rate_of_the_fastest_reaction_per_site_per_second": {"r²SCAN+rVV10": [5.4, 5.4, 5.3], "rev-vdW-DF2": [5.4, 5.4, 5.3], "optB88-vdW": [5.4, 5.4, 5.3], "spread": [0.0, 0.0, 0.0]}, "other_reactions": [{"equation": "Hacac → acac* + H*, by O–H scission", "doubts": ["Some of these results are doubtful; see the notes after them."], "notes_on_the_results": {"doubts": ["Its reaction energy is that of a lower form of the product, to which no way was calculated."]}}]}, "Si₃N₄": {"cell": "1.16 nm², 105 atoms before the gas, 1×1 k-points and 540 eV", "whole_molecule": {"held_by": "2 hydrogen bonds between its O and the face's H", "shortest_distances_Å": {"its O to the face's H": 2.11}, "bader_charge_of_the_bound_molecule_e": 0.0, "binding_energy_eV": {"r²SCAN+rVV10": -0.72, "rev-vdW-DF2": -0.67, "optB88-vdW": -0.85, "HSE06-D3(BJ)": -0.76, "ωB97M-V": -0.76, "spread": "0.18 eV (25%)"}, "vibrations": "calculated", "desorption": {"log10_prefactor_per_second_at_250_C": 17.4, "log10_rate_constant_per_second": {"r²SCAN+rVV10": [10.2, 11.6, 12.5], "rev-vdW-DF2": [10.8, 12.0, 12.9], "optB88-vdW": [8.6, 10.3, 11.4], "HSE06-D3(BJ)": [9.7, 11.2, 12.2], "ωB97M-V": [9.6, 11.1, 12.1], "spread": [2.2, 1.7, 1.5]}}}, "fastest_reaction_by_r²SCAN+rVV10_at_250_C": {"equation": "NH₂* + Hacac → acac* + NH₃ (one of its paths)", "doubts": ["Its top is the highest structure on the lowest way through all that DFT's search calculated, and may be no true saddle.", "Some of these results are doubtful; see the notes after them."], "sort": "condensation of its O–H with the face's N–H group", "lengths_at_its_top_Å": {"O–H, parting": 1.83, "H–N, forming": 1.02, "Si–O, forming": 1.73}, "barrier_eV": {"r²SCAN+rVV10": 1.0, "rev-vdW-DF2": 1.08, "optB88-vdW": 1.03, "HSE06-D3(BJ)": 1.06, "ωB97M-V": 0.92, "spread": "0.16 eV (16%)"}, "reaction_energy_with_the_by_product_in_the_gas_eV": {"r²SCAN+rVV10": -0.43, "rev-vdW-DF2": -0.37, "optB88-vdW": -0.56, "HSE06-D3(BJ)": -0.5, "ωB97M-V": -0.58, "spread": "0.21 eV (49%)"}, "vibrations": "calculated", "log10_prefactor_per_second_at_250_C": 11.9, "notes_on_the_results": {"doubts": ["An approximate top stands in for its transition state, so its rate is rough."]}}, "log10_rate_of_the_fastest_reaction_per_site_per_second": {"r²SCAN+rVV10": [-5.2, -4.3, -3.7], "rev-vdW-DF2": [-6.7, -5.5, -4.7], "optB88-vdW": [-4.1, -3.4, -2.9], "HSE06-D3(BJ)": [-5.5, -4.5, -3.8], "ωB97M-V": [-3.7, -3.1, -2.6], "spread": [3.0, 2.4, 2.1]}, "other_reactions": [{"equation": "Hacac → acac* + H*, by O–H scission, opening one of the face's Si–N bonds", "notes_on_the_results": {"doubts": ["At 250 °C its product mostly falls back."]}}, {"equation": "NH₂* + Hacac → acac* + NH₃ (one of its paths)", "r²SCAN+rVV10": {"reaction_energy_with_the_by_product_in_the_gas_eV": -0.04, "the_same_with_the_product_settled_to_a_lower_form_which_the_rates_do_not_use_eV": -0.2}}]}}, "inhibitor_layers": {"Ru(0001)": {"form": "a layer of C₅H₇O₂ from Hacac, held by C–Ru and O–Ru bonds (Hacac → C₅H₇O₂* + ½ H₂)", "molecules_in_the_cell": 4, "molecules_per_nm2": 2.5, "height_Å": 4.5, "bonds_to_the_face": {"C–Ru": {"for_each_molecule": 3.0, "mean_Å": 2.25}, "O–Ru": {"for_each_molecule": 1.8, "mean_Å": 2.17}}, "share_of_the_face_hidden_from_above": 0.89, "widest_opening_from_above_Å": 1.5, "widest_opening_with_one_missing_Å": 3.9, "energy_of_adding_the_first_eV": {"r²SCAN+rVV10": -2.35, "rev-vdW-DF2": -1.91, "optB88-vdW": -1.8, "spread": "0.55 eV (23%)"}}, "Si₃N₄": {"form": "a layer of C₅H₇O₂ from Hacac, held by O–Si bonds, in place of some of the face's NH₂ (Hacac + NH₂* → C₅H₇O₂* + NH₃)", "molecules_in_the_cell": 4, "molecules_per_nm2": 3.4, "height_Å": 4.0, "bonds_to_the_face": {"O–Si": {"for_each_molecule": 1.0, "mean_Å": 1.68}}, "hydrogen_bonds": {"the face's N–H to its O": {"for_each_molecule": 1.0, "mean_Å": 2.02}}, "share_of_the_face_hidden_from_above": 0.93, "widest_opening_from_above_Å": 1.2, "widest_opening_with_one_missing_Å": 3.9, "face's_protons_left_in_the_cell": {"N–H": 7}, "energy_of_adding_the_first_eV": {"r²SCAN+rVV10": -0.43, "rev-vdW-DF2": -0.37, "optB88-vdW": -0.56, "HSE06-D3(BJ)": -0.5, "ωB97M-V": -0.58, "spread": "0.21 eV (49%)"}, "notes_on_the_results": {"doubts": ["By r²SCAN+rVV10 this form wouldn't be taken up in 100 s at 100 Pa and then stay for a second, between 100 and 300 °C, so the layer may not form."]}}}, "precursor_on_a_full_layer": {"Ru(0001)": {"cell": "1.57 nm², with 156 atoms in the slab and its layer, 2×2 k-points and a cutoff of 540 eV", "whole_molecule": {"held_by": "no bond or hydrogen bond, going by distances", "shortest_distances_Å": {"its H to an inhibitor's O": 2.52}, "height_of_its_Ru_above_the_undisturbed_layer's_highest_heavy_atom_Å": 0.9, "bader_charge_of_the_bound_molecule_e": 0.01, "binding_energy_eV": {"r²SCAN+rVV10": -0.85, "rev-vdW-DF2": -0.72, "optB88-vdW": -1.01, "spread": "0.29 eV (34%)"}, "vibrations": "estimated", "desorption": {"log10_prefactor_per_second_at_250_C": 18.9, "log10_rate_constant_per_second": {"r²SCAN+rVV10": [10.2, 11.9, 13.0], "rev-vdW-DF2": [11.6, "at once", "at once"], "optB88-vdW": [8.3, 10.3, 11.7], "spread": [3.3, null, null]}}}, "fastest_reaction_by_r²SCAN+rVV10_at_250_C": {"equation": "Ru(dmpd)₂ → C₁₄H₂₁Ru* + H*, by C–H scission", "doubts": ["Some of these results are doubtful; see the notes after them."], "sort": "scission of one of its C–H bonds", "lengths_at_its_top_Å": {"C–H, parting": 1.6}, "barrier_eV": {"r²SCAN+rVV10": 1.47, "rev-vdW-DF2": 1.37, "optB88-vdW": 1.31, "spread": "0.16 eV (11%)"}, "top_eV": {"r²SCAN+rVV10": 0.62, "rev-vdW-DF2": 0.64, "optB88-vdW": 0.3, "spread": "0.34 eV (55%)"}, "reaction_energy_eV": {"r²SCAN+rVV10": 0.19, "rev-vdW-DF2": 0.26, "optB88-vdW": -0.1, "spread": "0.36 eV (189%)"}, "vibrations": "estimated", "log10_prefactor_per_second_at_250_C": 13.3, "notes_on_the_results": {"doubts": ["By r²SCAN+rVV10 at 250 °C its H could return within a second, so its rate holds only if that H is carried off.", "Its saddle wasn't followed down to the reactants and the products.", "The search moved inhibitors by up to 4.3 Å across the face, and the energies include that. No barrier to those moves was calculated, so the layer may block more than this shows."]}}, "log10_rate_of_the_fastest_reaction_per_site_per_second": {"r²SCAN+rVV10": [-7.1, -6.1, -5.4], "rev-vdW-DF2": [-7.4, -6.3, -5.6], "optB88-vdW": [-3.4, -3.1, -2.8], "spread": [4.0, 3.2, 2.8]}, "other_reactions": [{"equation": "[C₅H₆O₂]H* + Ru(dmpd)₂ → [C₅H₆O₂]Ru(dmpd)* + Hdmpd, where the inhibitor's group is in square brackets", "r²SCAN+rVV10": {"reaction_energy_with_the_by_product_in_the_gas_eV": 0.38}}]}, "Si₃N₄": "It isn't given here, since this layer isn't shown to stay at any of these temperatures, by any of the methods."}, "precursor_on_a_layer_with_one_molecule_missing": {"Ru(0001)": {"cell": "1.57 nm², with 142 atoms in the slab and its layer, 2×2 k-points and a cutoff of 540 eV", "whole_molecule": {"held_by": "no bond or hydrogen bond, going by distances", "shortest_distances_Å": {"its H to the face's Ru": 2.58}, "height_of_its_Ru_above_the_undisturbed_layer's_highest_heavy_atom_Å": 2.3, "bader_charge_of_the_bound_molecule_e": -0.01, "binding_energy_eV": {"r²SCAN+rVV10": -1.09, "rev-vdW-DF2": -0.89, "optB88-vdW": -1.2, "spread": "0.31 eV (28%)"}, "vibrations": "estimated", "desorption": {"log10_prefactor_per_second_at_250_C": 18.9, "log10_rate_constant_per_second": {"r²SCAN+rVV10": [7.3, 9.5, 11.0], "rev-vdW-DF2": [9.7, 11.5, 12.6], "optB88-vdW": [5.9, 8.4, 10.1], "spread": [3.8, 3.1, 2.5]}}}, "fastest_reaction_by_r²SCAN+rVV10_at_250_C": {"equation": "Ru(dmpd)₂ → C₁₄H₂₁Ru* + H*, by C–H scission", "doubts": ["Some of these results are doubtful; see the notes after them."], "sort": "scission of one of its C–H bonds", "lengths_at_its_top_Å": {"C–H, parting": 1.52}, "barrier_eV": {"r²SCAN+rVV10": 0.83, "rev-vdW-DF2": 0.91, "optB88-vdW": 1.09, "spread": "0.26 eV (31%)"}, "top_eV": {"r²SCAN+rVV10": -0.26, "rev-vdW-DF2": 0.02, "optB88-vdW": -0.11, "spread": "0.28 eV (108%)"}, "reaction_energy_eV": {"r²SCAN+rVV10": -0.91, "rev-vdW-DF2": -0.59, "optB88-vdW": -0.73, "spread": "0.32 eV (35%)"}, "vibrations": "estimated", "log10_prefactor_per_second_at_250_C": 13.5, "notes_on_the_results": {"doubts": ["By r²SCAN+rVV10 at 250 °C its H could return within a second, so its rate holds only if that H is carried off."]}}, "log10_rate_of_the_fastest_reaction_per_site_per_second": {"r²SCAN+rVV10": [3.7, 2.8, 2.1], "rev-vdW-DF2": [0.5, 0.1, -0.2], "optB88-vdW": [2.0, 1.3, 0.9], "spread": [3.2, 2.7, 2.3]}}, "Si₃N₄": "It isn't given here, since this layer isn't shown to stay at any of these temperatures, by any of the methods."}, "comparison": {"about": "These are calculated steps on ideal slabs, and no forecast of whether or where a film grows, even where the methods agree. A rule that we built on such steps called 22 of 50 published cases of selective deposition rightly (44%), where always saying “no selectivity” gets 25. What follows comes from the same states as the rates above. The precursor's uptake is how often an empty site gains it for at least a second. Where the bound molecule stays that long, every collision is assumed to count, less any that a calculated saddle before that state turns back. Otherwise it's the collisions times the chance of its likeliest reaction that leaves its central atom there. It has a range where a product can fall back or carry that atom off, or where the whole molecule, if it ignored its neighbours, would fill most sites but leaves within a second, as the further step that uses that state up takes a second or no time. Where r²SCAN+rVV10 has a by-product leave within that second, its calculated exit is the further step, and gives no range. By our own criterion the inhibitor stays where a lone molecule takes the layer's form within 100 s at 100 Pa, and then can't return to the gas within a second. A form that loses an H to a metal, or an acidic one to a bare metallic nitride's N or a metal's adsorbed O (whose hop to the metal is assumed), stays instead unless it's over 0.2 eV uphill in free energy, with that H adsorbed or gone as H₂ at 0.1 Pa, and always where we lack the H's energy. The layer is then taken to be complete, unless heat removes one of its molecules, or takes one over the top of a scission on a metal (other than a β hydrogen's), within a second, which may only thin it, and the precursor then has no rate. Nor has it where a form that wouldn't last crosses such a top, or loses one of two fragments other than H, sooner than it returns to the gas. Otherwise, where no form stays the surface is taken to be clean, though a few molecules may still break there, and where only another form does, whose layer wasn't calculated, the precursor has no rate. A layer is full by our own cut-off on what a further molecule gains, and a missing molecule's site is as it was before the inhibitor came. Further bonds, cross-links and reactions of a molecule's leftover ligands are left out, and only a few sorts of loss were searched. A form that has given off a by-product is assumed not to return, though on a hydroxylated oxide it might, by taking a neighbouring OH's proton.", "the_inhibitor's_fate": {"Ru(0001)": {"note": "These leave out its decomposition, which has no calculated rate.", "r²SCAN+rVV10": ["stays unless it decomposes", "stays unless it decomposes", "stays unless it decomposes"], "rev-vdW-DF2": ["stays unless it decomposes", "stays unless it decomposes", "stays but may not fill its layer"], "optB88-vdW": ["stays unless it decomposes", "stays unless it decomposes", "stays but may not fill its layer"]}, "Si₃N₄": {"r²SCAN+rVV10": ["reacts too slowly to stay", "reacts too slowly to stay", "reacts too slowly to stay"], "rev-vdW-DF2": ["reacts too slowly to stay", "reacts too slowly to stay", "reacts too slowly to stay"], "optB88-vdW": ["reacts too slowly to stay", "reacts too slowly to stay", "reacts too slowly to stay"], "HSE06-D3(BJ)": ["reacts too slowly to stay", "reacts too slowly to stay", "reacts too slowly to stay"], "ωB97M-V": ["reacts too slowly to stay", "reacts too slowly to stay", "reacts too slowly to stay"]}}, "log10_of_the_precursor's_uptake_on_Ru(0001)_over_that_on_Si₃N₄": {"without the inhibitor": {"r²SCAN+rVV10": [9.5, 8.9, 8.4], "rev-vdW-DF2": [10.6, 9.7, 9.1], "optB88-vdW": [6.8, 6.7, 6.5], "spread": [3.8, 3.0, 2.6]}}, "at_250_C": {"the inhibitor": "By r²SCAN+rVV10, on Ru(0001) the inhibitor stays unless it decomposes, and on Si₃N₄ it reacts too slowly to stay. On Ru(0001) no rate is given for the layer's loss by heat or H₂. On Si₃N₄ the inhibitor would react in about 10^4.3 s, so a longer dose or a slightly lower barrier would leave some of it. On Si₃N₄ the inhibitor's own barrier is rough, as its top is no saddle. The film's own surface is like Ru(0001), so in this model further doses of the inhibitor would fare on the film as they do there.", "without the inhibitor": "By r²SCAN+rVV10, on Ru(0001) the precursor binds by 3.7 eV and stays, and is assumed to be taken up at every collision, which is an upper limit, as any barrier on its way in is left out. On Ru(0001) its bound state already has a bond far longer than in the gas, and so is partly reacted. On Si₃N₄ the precursor is taken up by reacting (N–H* + Ru(dmpd)₂ → N–Ru(dmpd)* + Hdmpd), at about 10^-5 s⁻¹. On Si₃N₄ part of that reaction's way has no calculated top, so the rate may be too high. Its calculated uptake is at least tenfold faster on Ru(0001) by all 3 methods."}}, "run_times": {"about": "Measured hours of all the calculations that this pair draws on, most of which other records share. A card is a GPU.", "programs": ["dft", "dft", "PET-MAD-S 1.6.0", "simple-dftd3 1.7"], "r²SCAN+rVV10": {"core_hours": 1608.16}, "rev-vdW-DF2": {"core_hours": 228.31}, "optB88-vdW": {"core_hours": 201.36}, "HSE06-D3(BJ)": {"core_hours": 14.32, "card_hours": 0.1}, "ωB97M-V": {"core_hours": 52.4, "card_hours": 0.18}, "searches, and other runs": {"core_hours": 633.12, "card_hours": 0.27}}}